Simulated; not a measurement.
{"formula": "Co3CrN4", "space_group": "I-42m", "property": "plasma frequency and Fermi velocity", "method": {"name": "r²SCAN", "program": "The DFT code and BoltzTraP2 26.3.1", "known_error": "In our tests on 28 metals, its plasma frequencies missed the measured ones by 13% in the median and were mostly too high, most of all in the magnets Fe and FeSn, at 1.7 and 2.6 times the measured."}, "notes": ["BoltzTraP2 interpolated the bands from 1590 irreducible k-points. The sums over the Fermi surface are at 300 K, without spin–orbit coupling. The plasma frequency is Drude's, unscreened. All electrons are taken to have one mean free path λ, which isn't calculated. Correlations that make electrons heavier are left out.", "These are the figures of the magnetic order that is given, and can change much with that order.", "The remaining notes are on the crystal's structure and ground state.", "r²SCAN can give a metal moments that are too large, or that the real one lacks, and can choose the wrong order.", "r²SCAN puts the magnetic metals Cr, Fe and Co too low in energy beside many of their compounds, so this crystal's energy above the hull may be too high."], "caution": "The crystal's structure or ground state is in some doubt; see the notes after the results.", "values": {"plasma_frequency_eV": 1.93, "rms_fermi_velocity_1e5_m_per_s": 2.29, "resistivity_times_mean_free_path_1e-16_ohm_m2": 34.0, "lowest_plasma_frequency_eV": 1.75, "highest_plasma_frequency_eV": 2.02, "resistivity_times_mean_free_path_along_best_axis_1e-16_ohm_m2": 31.4, "resistivity_times_mean_free_path_along_worst_axis_1e-16_ohm_m2": 40.6, "spin_polarisation_of_current_percent": 41}, "structure": {"cell": {"a": 4.291, "c": 8.685}, "sites": [["Co", "2a", 0, 0, 0], ["Co", "4d", 0, 0.5, 0.25], ["Cr", "2b", 0, 0, 0.5], ["N", "8i", 0.2408, 0.2408, 0.3786]], "relaxed_in": "r²SCAN", "starting_structure": "a calculated one from the Alexandria database"}, "ground_state": {"method": "r²SCAN", "program": "dft", "energy_above_hull_meV_per_atom": 123, "magnetic_order": "ferrimagnetic", "kind_of_order_is_decided_in_this_method": false}, "notes_on_the_results": {"notes": ["The plasma frequency is 2.02 eV in the ab plane and 1.75 along c, with a root mean square of 1.93.", "The resistivity times λ is 31.4 × 10⁻¹⁶ Ω m² in the ab plane and 40.6 along c, with a harmonic mean of 34.0.", "The mean plasma frequency is 1.63 eV for the majority spin and 1.05 eV for the minority spin, which add in squares. In these sums the two spins have 0.16 and 0.12 states per eV and atom, with root-mean-square velocities of 2.55 and 1.88 × 10⁵ m/s. With one relaxation time, the current's spin polarisation is 41%, in favour of the majority spin.", "The remaining notes are on the crystal's structure and ground state.", "The magnetic order is undecided, since the lowest states are too close to rank with confidence."]}, "run_times": {"this_property": ["r²SCAN single point with band energies, 6 runs (8 atoms, 1,024 k-points, spin-polarised): from 14 s (bands at 100 k-points) to 39 s (bands at 795 k-points) on 16 vCPUs (AMD EPYC), summing to 2.5 min.", "BoltzTraP2, band interpolation and Boltzmann transport, 3 runs (8 atoms, 10 bands): from 6 s (100 irreducible k-points) to 21 s (1,590 irreducible k-points) on 4 vCPUs (Intel Xeon), summing to 33 s.", "Together these used 42 vCPU-minutes."]}}